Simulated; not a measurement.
{"formula": "Na2USiO6", "space_group": "I4_1/acd", "property": "refractive index and optical absorption", "method": {"name": "r²SCAN by independent particles, moved to HSE06's gap, without excitons, local fields, phonons or spin–orbit coupling", "program": "dft", "known_error": "In our tests on 54 crystals with direct gaps over 1.2 eV, it missed the refractive index measured below the gap by 3% on average, while Abbe numbers were about a quarter too high, and absorption near the edge was often only half the measured."}, "notes": ["With an empty 5f shell, the real absorption can begin far under HSE06's gap. UO₃'s begins about 1 eV under it (Wei et al., Chem. Sci. 16, 6744, 2025), and uranyl salts absorb from 2.5 eV (Skrodzki et al., Sci. Rep. 8, 11629, 2018), though our HSE06 gives UO₂F₂ a gap of 5.0 eV. If p, d or f levels of uranium form a band edge, spin–orbit coupling mixes them, which can brighten a weak or forbidden transition, though not one that parity forbids. r²SCAN misplaces the f levels of uranium, so the transitions from or to them are unreliable.", "The onsets share the error of HSE06's gap. In our three tests on gaps that end in an empty f level, HSE06 without spin–orbit coupling lay 0 to 1.1 eV above the measured optical gap.", "The remaining notes are on the crystal's structure and ground state.", "A real form can lie above another if it is made at high pressure or temperature. DFT can also misrank two forms, as r²SCAN puts rutile above anatase, and hcp Co above bcc.", "Where empty 5f levels set the gap, that in r²SCAN can be far narrower than a hybrid functional's, and we haven't tested it against measurement.", "With spin–orbit coupling a gap in r²SCAN is usually too narrow, so it needn't be nearer the real one than the gap without."], "caution": "Some of these results are doubtful; see the notes after them.", "structure": {"origin_choice": 2, "cell": {"a": 12.674, "c": 13.873}, "sites": [["Na", "8a", 0, 0.25, 0.375], ["Na", "8b", 0, 0.25, 0.125], ["Na", "16f", 0.1914, 0.4414, 0.125], ["U", "16c", 0, 0, 0], ["Si", "16e", 0.0894, 0, 0.25], ["O", "32g", 0.017, 0.0286, 0.1564], ["O", "32g", 0.0675, 0.1304, 0.4956], ["O", "32g", 0.1517, 0.0822, 0.9728]], "relaxed_in": "r²SCAN", "starting_structure": "a calculated one from the Materials Project"}, "values": {"refractive_index_at_long_wavelengths": 1.75, "electronic_permittivity": 3.08, "refractive_index_at_589_nm": 1.79, "refractive_index_at_589_nm_by_polarisation": {"across c": 1.8, "along c": 1.76}, "birefringence_at_long_wavelengths": 0.039, "birefringence_at_589_nm": 0.036, "abbe_number": 32, "onset_of_direct_absorption_at_1_per_μm_eV": 4.45, "onset_above_band_gap_eV": 0.38, "onset_of_direct_absorption_at_10_per_μm_eV": 4.8, "direct_absorption_at_589_nm_per_μm": 0, "efficiency_of_an_ideal_solar_cell_0.5_μm_thick_by_direct_absorption_percent": 0.0}, "ground_state": {"method": "r²SCAN", "program": "dft", "energy_above_hull_meV_per_atom": 49, "magnetic_order": "none"}, "notes_on_the_results": {"notes": ["Every transition is moved up by 1.77 eV, which makes the least direct gap 4.06 eV, as in HSE06. That is also its band gap.", "The transition across r²SCAN's least direct gap, at Γ, is forbidden or nearly so: its Kane energy 2|p|²/m is under 0.01 eV. The first transition at that point whose mean Kane energy is 1 eV or more lies 1.39 eV higher.", "Direct absorption that is under 1 per μm, but can still matter in a thick piece, begins at the least direct gap of 4.06 eV.", "The polarisations' onsets lie close together: their spread, from where one reaches 1 per μm to where all do, is 0.01 eV.", "Up to 11 eV, the mean ε₂, smoothed by 0.1 eV, has peaks of 2.3 at 5.3 eV, 1.4 at 7.4 eV, 1.7 at 8.3 eV and 3.0 at 9.4 eV.", "Spin–orbit coupling, which is left out, narrows the least direct gap by 0.25 eV, and may move the onsets by as much.", "The remaining notes are on the crystal's structure and ground state.", "Another structure of this formula, one built by analogy with a form of Na₂UGeO₆, in space group P4_2/m, lies 49 meV per atom below the crystal.", "The ground state's band edges weren't searched for again with spin–orbit coupling, so its gap with that may be too wide."]}, "run_times": {"this_property": ["HSE06 single point with band energies (80 atoms, 4 k-points, bands at 2 k-points): 5.6 min on 32 vCPUs (Intel Xeon).", "r²SCAN single point with independent-particle optics (80 atoms, 16 k-points, 621 bands, k·p interpolation between the k-points): 54 s on 16 vCPUs (AMD EPYC).", "r²SCAN single point with independent-particle optics (80 atoms, 16 k-points, 1 k-point for the optics, 208 empty bands): 81 s on 16 vCPUs (Intel Xeon).", "Together these used 3.6 vCPU-hours."]}}